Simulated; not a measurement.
{"formula": "Ni6RuPt5", "space_group": "Immm", "property": "Bader charges", "method": {"name": "r²SCAN, with Bader's analysis of the density", "program": "our DFT code", "known_error": "In our tests on over 100 crystals, our DFT code's and VASP's mean charges of an element differed by 0.01 e in the median, and by about 0.3 e at most, in perchlorates, where our DFT code's match a calculation with all the electrons."}, "notes": ["Sites are numbered by element in the order of the structure's list, and are given only where an element's atoms differ by 0.05 e or more.", "A Bader charge is not an oxidation state: in a salt it's usually smaller, and in an alloy it also counts how the atoms share the space.", "Our own script averages the atoms' charges, and gives any maximum of the density on a bond between two like atoms of a non-metal or metalloid to those atoms.", "Electrons between the atoms, as in an electride, count as an atom's unless the density has a maximum there.", "The values leave out spin–orbit coupling.", "The remaining notes are on the crystal's structure and ground state.", "The magnetic orders were compared without spin–orbit coupling, which is strong on Ru, and can change which is lowest.", "r²SCAN can give a metal moments that are too large, or that the real one lacks, and can choose the wrong order."], "structure": {"cell": {"a": 3.809, "b": 7.183, "c": 11.433}, "sites": [["Ni", "4g", 0, 0.2466, 0], ["Ni", "8l", 0, 0.2516, 0.3339], ["Ru", "2b", 0, 0.5, 0.5], ["Pt", "2c", 0.5, 0.5, 0], ["Pt", "4i", 0, 0, 0.1639], ["Pt", "4j", 0.5, 0, 0.3344]], "relaxed_in": "r²SCAN", "starting_structure": "a calculated one from the Alexandria database"}, "values": {"mean_charges_e": {"Ni": 0.37, "Ru": 0.19, "Pt": -0.48}, "charges_of_unlike_sites_e": {"Pt1": -0.41, "Pt2": -0.55, "Pt3": -0.44}, "mean_basin_volumes_Å3": {"Ni": 10.0, "Ru": 14.0, "Pt": 16.5}}, "ground_state": {"method": "r²SCAN", "program": "our DFT code", "energy_above_hull_meV_per_atom": 43, "magnetic_order": "ferromagnetic"}, "run_times": {"this_property": ["Our DFT code, r²SCAN single point with Bader charges (12 atoms, 768 k-points, spin-polarised): 96 s on 16 vCPUs (AMD EPYC)."]}}